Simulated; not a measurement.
{"material": "amorphous SiO₂/largely crystalline HfO₂ with an oxide layer of 75% Mg and 25% Ba", "family": "dipole layers between amorphous silica and largely crystalline hafnia", "design": {"dopant": "Mg", "codopant": "Ba", "share": 25}, "added_cations_1e14_per_cm2": {"Ba": 1.81, "Mg": 5.44}, "method": "Learned potentials made this structure. NEP89 quenched the two films, and PET-MAD relaxed them, and then, with every mass set to 25 u, melted the middle of the stack at 5000 K, held it at 3200 K for 4.5 ps, cooled it to 1400 K in 9 ps and then to 100 K, and relaxed it. r²SCAN at 500 eV (PAW, Γ point, dipole correction) then relaxed it for up to 12 steps, towards 0.12 eV/Å. Atoms tagged 0 stayed where the potentials put them, and those tagged 2 moved as one body. The undoped stacks' and crystalline oxides' values were calculated beforehand in the DFT code, with the same PAW files. A threshold shift is the vacuum step of a blank, which is the same stack with a layer of HfO₂, less this stack's.", "check_against_measurements": "This method missed its check: for six elements, differences between mean shifts were 0.32 V off, where 0.25 was allowed and predicting no change gives 0.44. That supports a large change's direction, and not its size. The other quantities are unchecked. No measured shift was compared for Ba.", "limits": "There is no silicon channel, gate metal or fixed charge, and the layer was put at the interface by hand. The potentials have no explicit long-range electrostatics. PET-MAD's energies favour large dipoles more than r²SCAN's do, so it probably exaggerates differences between layers. The slab's free faces can set its gap. The melt's height is fixed by an assumed volume for each oxide, which the added thickness mostly repeats.", "note": "This is one small glass. Its step scatters from glass to glass by 0.6 to 1.2 V, depending on the layer, so only the mean of many is a prediction. A state's shares are as the DFT code divides it among the atoms, and another division would give other shares.", "zero_of_the_shifts": "The blank only adds HfO₂ to HfO₂, which should shift nothing, yet its vacuum step lies 0.26 ± 0.05 V from that of the stack with no layer, for an unknown cause. So the zero of these shifts is unsure by about that much, and those from the blank were mostly more negative than the measured ones.", "threshold_shift_of_all_cells_V": {"mean": -0.705, "standard_error": 0.079, "cells": 128, "mean_from_the_stack_with_no_layer": -0.441}, "r2SCAN": {"vacuum_step_hafnia_less_silica_eV": -1.715, "slab_gap_eV": 4.029, "highest_filled_state_shares": {"O": 0.94, "Si": 0.02, "Hf": 0.01, "Mg": 0.03, "Ba": 0.01}, "lowest_empty_state_shares": {"O": 0.4, "Si": 0.0, "Hf": 0.6, "Mg": 0.0, "Ba": 0.0}, "threshold_shift_V": 0.747, "largest_force_left_eV_per_angstrom": 0.076, "dopants": {"Ba": {"effective_coordination_number": 5.01, "oxygen_bond_angstrom": 2.713, "share_of_its_oxygens_on_Si": 0.73, "share_of_its_oxygens_on_Hf": 0.45}, "Mg": {"effective_coordination_number": 3.7, "oxygen_bond_angstrom": 2.006, "share_of_its_oxygens_on_Si": 0.75, "share_of_its_oxygens_on_Hf": 0.31}}, "Si_O_Si_bridges": 41, "oxygens_on_one_Si": 14, "O_O_bonds": 0}, "structure_from_the_learned_potentials": {"cell_angstrom": [10.5, 10.5, 29.0], "elements": "O O O Si O O Si O O Si Si Si O O Si Si O Si O Si O Si Si Si O O Si O Si O O O Si Si O O Si O O Si O O Si O O O O O O O O O O Si O Si Si O O Si O O O O O O O O Si O O O O Hf Hf O O O O O O O O Hf Hf O O Hf O O O Hf O O O O Hf Hf O O O O Hf O Hf O O O Hf O Hf Hf O O O O O Hf Hf Hf O O O Hf Hf O O Hf O Hf O O O Hf O Hf O O O O Hf O Hf O Mg O Mg Ba O O O Mg Ba Mg Mg Mg O O O O", "tags": "0110111100111100010000100000110111010111101111010000110011100111100010102121122122212112121111111122221112222122121112211221221112222211211222111111111111111111", "positions_angstrom": [[9.99, 1.163, 5.6], [6.543, 1.729, 10.865], [5.08, 2.127, 19.725], [6.334, 0.602, 7.39], [10.324, 8.428, 9.532], [2.916, 7.318, 18.01], [5.508, 3.876, 16.135], [0.108, 9.238, 11.76], [8.33, 4.993, 8.093], [7.31, 4.896, 9.357], [10.397, 1.661, 9.475], [4.07, 8.742, 10.047], [7.917, 9.846, 11.174], [0.274, 2.888, 10.462], [10.016, 8.405, 7.981], [2.273, 7.023, 7.21], [2.165, 5.665, 6.312], [7.131, 6.424, 11.914], [5.89, 4.426, 8.676], [10.462, 2.546, 6.389], [2.137, 4.033, 8.382], [7.879, 7.685, 6.167], [3.216, 4.379, 12.32], [8.198, 4.75, 6.476], [9.816, 9.944, 7.48], [5.176, 10.099, 6.838], [4.969, 8.501, 7.06], [7.59, 0.715, 6.372], [3.305, 9.296, 15.149], [6.886, 6.165, 10.305], [8.616, 7.689, 7.605], [4.29, 8.999, 16.369], [9.968, 4.284, 10.595], [8.999, 8.991, 12.094], [2.608, 6.528, 8.735], [8.361, 4.06, 10.311], [9.007, 10.452, 6.155], [10.038, 4.082, 14.618], [2.633, 4.854, 10.877], [7.496, 0.611, 10.194], [0.417, 6.471, 13.845], [3.49, 7.952, 6.616], [4.378, 7.223, 12.725], [8.474, 7.395, 12.046], [8.894, 1.3, 9.814], [5.723, 7.406, 18.015], [8.546, 9.016, 5.403], [7.086, 5.018, 12.684], [6.987, 0.029, 8.755], [0.841, 7.789, 7.26], [8.214, 6.169, 5.633], [1.482, 3.083, 6.029], [4.055, 7.551, 11.189], [0.32, 4.907, 13.508], [6.249, 7.796, 6.322], [5.566, 3.624, 7.278], [1.938, 5.217, 9.468], [6.021, 7.401, 12.787], [0.874, 0.435, 9.828], [2.477, 4.132, 6.797], [10.492, 2.224, 7.972], [4.256, 3.143, 12.199], [1.849, 8.801, 15.825], [2.401, 8.937, 9.949], [3.536, 8.041, 13.939], [5.664, 2.043, 7.59], [4.088, 3.887, 6.649], [4.992, 8.235, 8.649], [0.89, 9.386, 10.309], [6.736, 4.058, 6.229], [0.317, 5.362, 9.695], [9.41, 3.754, 6.046], [3.718, 0.333, 21.583], [8.858, 0.241, 19.444], [2.305, 5.59, 22.068], [8.733, 9.486, 13.597], [2.229, 0.357, 18.055], [8.926, 2.091, 23.547], [8.928, 9.087, 23.549], [3.521, 0.214, 14.49], [1.19, 0.34, 21.782], [6.441, 3.841, 21.783], [0.868, 9.091, 23.594], [6.697, 5.648, 18.117], [10.222, 0.339, 23.175], [1.892, 5.549, 16.103], [2.656, 5.532, 19.938], [2.306, 9.09, 22.068], [5.041, 9.31, 19.448], [8.927, 5.591, 23.55], [10.182, 9.438, 18.69], [9.096, 3.678, 19.482], [10.094, 1.825, 19.019], [7.598, 0.395, 17.891], [8.119, 5.607, 19.853], [4.186, 3.465, 15.315], [4.23, 7.434, 19.502], [6.445, 2.071, 18.211], [8.969, 7.334, 21.59], [3.676, 9.088, 23.541], [8.97, 0.335, 21.592], [0.868, 2.091, 23.596], [1.578, 8.905, 18.041], [7.752, 2.056, 19.958], [1.699, 5.602, 18.045], [6.442, 0.342, 21.782], [3.716, 3.837, 21.585], [1.188, 3.84, 21.78], [4.969, 7.34, 23.169], [0.257, 4.243, 18.597], [7.558, 9.091, 22.075], [2.304, 2.091, 22.067], [7.893, 8.996, 19.947], [6.116, 2.09, 23.596], [5.257, 5.578, 19.67], [7.846, 3.736, 17.973], [2.54, 2.15, 19.961], [4.969, 0.339, 23.168], [10.222, 3.839, 23.174], [1.364, 2.261, 18.151], [2.749, 3.772, 17.938], [1.191, 7.339, 21.782], [6.443, 7.341, 21.784], [3.999, 3.896, 19.534], [4.969, 3.84, 23.169], [6.116, 5.59, 23.597], [8.24, 6.95, 17.649], [5.969, 9.351, 17.311], [6.415, 2.493, 16.05], [7.556, 2.091, 22.074], [3.674, 2.088, 23.538], [3.676, 5.591, 23.539], [0.869, 5.589, 23.594], [10.222, 7.339, 23.174], [4.999, 0.715, 17.635], [9.11, 7.469, 19.323], [3.718, 7.336, 21.583], [5.288, 3.891, 17.807], [0.425, 7.111, 18.545], [8.967, 3.838, 21.592], [7.557, 5.591, 22.076], [6.116, 9.092, 23.596], [3.829, 0.422, 19.415], [1.061, 2.314, 16.252], [1.9, 7.019, 14.869], [1.893, 4.169, 13.36], [4.85, 1.12, 11.752], [9.141, 2.009, 15.421], [3.942, 5.687, 13.005], [6.057, 1.292, 13.426], [6.333, 5.265, 16.047], [6.381, 3.177, 12.306], [8.346, 6.957, 14.946], [4.833, 1.566, 14.928], [2.194, 3.721, 15.424], [6.903, 10.058, 13.826], [4.65, 10.069, 10.691], [6.871, 9.29, 15.6], [10.058, 4.752, 12.104], [2.524, 9.069, 19.891]]}, "structure_after_r2SCAN": {"cell_angstrom": [10.5, 10.5, 29.0], "elements": "O O O Si O O Si O O Si Si Si O O Si Si O Si O Si O Si Si Si O O Si O Si O O O Si Si O O Si O O Si O O Si O O O O O O O O O O Si O Si Si O O Si O O O O O O O O Si O O O O Hf Hf O O O O O O O O Hf Hf O O Hf O O O Hf O O O O Hf Hf O O O O Hf O Hf O O O Hf O Hf Hf O O O O O Hf Hf Hf O O O Hf Hf O O Hf O Hf O O O Hf O Hf O O O O Hf O Hf O Mg O Mg Ba O O O Mg Ba Mg Mg Mg O O O O", "tags": "0110111100111100010000100000110111010111101111010000110011100111100010102121122122212112121111111122221112222122121112211221221112222211211222111111111111111111", "positions_angstrom": [[9.99, 1.163, 5.6], [6.705, 1.706, 10.848], [5.868, 1.842, 19.542], [6.334, 0.602, 7.39], [10.38, 8.456, 9.522], [3.65, 7.014, 17.86], [6.242, 3.626, 15.97], [0.32, 9.286, 11.691], [8.33, 4.993, 8.093], [7.31, 4.896, 9.357], [10.483, 1.622, 9.448], [4.164, 8.737, 10.044], [8.005, 9.776, 11.179], [0.316, 2.83, 10.465], [10.016, 8.405, 7.981], [2.273, 7.023, 7.21], [2.165, 5.665, 6.312], [7.342, 6.42, 11.864], [5.89, 4.426, 8.676], [10.462, 2.546, 6.389], [2.137, 4.033, 8.382], [7.879, 7.685, 6.167], [3.467, 4.316, 12.198], [8.198, 4.75, 6.476], [9.816, 9.944, 7.48], [5.176, 10.099, 6.838], [4.969, 8.501, 7.06], [7.59, 0.715, 6.372], [3.724, 9.132, 15.125], [6.963, 6.188, 10.283], [8.616, 7.689, 7.605], [4.739, 8.817, 16.326], [10.03, 4.236, 10.645], [9.223, 8.981, 12.004], [2.608, 6.528, 8.735], [8.416, 4.076, 10.319], [9.007, 10.452, 6.155], [10.429, 3.847, 14.645], [2.79, 4.818, 10.817], [7.589, 0.551, 10.177], [0.81, 6.255, 13.818], [3.49, 7.952, 6.616], [4.619, 7.16, 12.628], [8.711, 7.373, 11.97], [9.025, 1.141, 9.808], [6.434, 7.136, 17.787], [8.546, 9.016, 5.403], [7.319, 5.031, 12.655], [6.987, 0.029, 8.755], [0.841, 7.789, 7.26], [8.214, 6.169, 5.633], [1.482, 3.083, 6.029], [4.175, 7.509, 11.138], [0.648, 4.683, 13.51], [6.249, 7.796, 6.322], [5.566, 3.624, 7.278], [1.986, 5.209, 9.476], [6.24, 7.409, 12.672], [1.036, 0.434, 9.702], [2.477, 4.132, 6.797], [10.492, 2.224, 7.972], [4.524, 3.113, 12.072], [2.291, 8.578, 15.8], [2.517, 8.915, 9.886], [3.87, 7.943, 13.888], [5.664, 2.043, 7.59], [4.088, 3.887, 6.649], [4.992, 8.235, 8.649], [1.028, 9.398, 10.218], [6.736, 4.058, 6.229], [0.382, 5.346, 9.789], [9.41, 3.754, 6.046], [4.568, 0.043, 21.416], [9.578, -0.051, 19.249], [3.155, 5.299, 21.901], [9.074, 9.512, 13.504], [2.93, 0.086, 17.942], [9.776, 1.801, 23.38], [9.778, 8.797, 23.381], [3.883, 0.08, 14.526], [2.04, 0.05, 21.615], [7.291, 3.551, 21.616], [1.718, 8.8, 23.427], [7.458, 5.386, 17.952], [11.072, 0.049, 23.008], [2.495, 5.31, 15.958], [3.467, 5.254, 19.778], [3.156, 8.799, 21.901], [5.786, 9.058, 19.225], [9.777, 5.301, 23.383], [10.895, 9.131, 18.518], [9.85, 3.386, 19.302], [10.812, 1.521, 18.762], [8.274, 0.065, 17.71], [8.898, 5.32, 19.692], [4.882, 3.263, 15.19], [4.991, 7.145, 19.314], [7.209, 1.803, 18.016], [9.819, 7.044, 21.423], [4.526, 8.797, 23.374], [9.82, 0.045, 21.424], [1.717, 1.8, 23.428], [2.302, 8.612, 17.947], [8.525, 1.761, 19.781], [2.439, 5.318, 17.908], [7.292, 0.052, 21.615], [4.566, 3.547, 21.417], [2.038, 3.549, 21.613], [5.819, 7.049, 23.002], [1.039, 3.939, 18.495], [8.408, 8.8, 21.908], [3.154, 1.8, 21.9], [8.659, 8.713, 19.808], [6.965, 1.8, 23.429], [6.05, 5.308, 19.496], [8.578, 3.469, 17.82], [3.326, 1.892, 19.788], [5.819, 0.048, 23.001], [11.072, 3.549, 23.007], [2.105, 1.996, 17.967], [3.506, 3.511, 17.764], [2.041, 7.049, 21.614], [7.293, 7.051, 21.617], [4.774, 3.616, 19.353], [5.819, 3.549, 23.002], [6.966, 5.299, 23.43], [8.988, 6.691, 17.491], [6.548, 9.101, 17.106], [7.139, 2.242, 15.883], [8.406, 1.801, 21.907], [4.524, 1.798, 23.371], [4.526, 5.301, 23.372], [1.719, 5.298, 23.427], [11.072, 7.049, 23.006], [5.664, 0.528, 17.39], [9.863, 7.191, 19.164], [4.568, 7.045, 21.416], [6.034, 3.622, 17.64], [1.195, 6.819, 18.486], [9.817, 3.548, 21.424], [8.407, 5.3, 21.909], [6.966, 8.802, 23.428], [4.574, 0.169, 19.236], [1.792, 2.08, 16.077], [2.342, 6.805, 14.776], [2.215, 3.979, 13.268], [5.034, 1.091, 11.773], [9.897, 1.543, 15.164], [4.175, 5.623, 12.91], [6.306, 1.143, 13.366], [7.054, 5.017, 15.894], [6.618, 3.127, 12.322], [8.801, 6.776, 14.774], [5.341, 1.27, 15.056], [2.88, 3.52, 15.262], [7.181, 9.919, 13.604], [4.747, 10.041, 10.724], [7.259, 9.034, 15.339], [10.217, 4.586, 12.187], [3.325, 8.785, 19.75]]}, "run_times": ["melt and quench of 2 cells with the learned potential PET-MAD, 64 runs (160 atoms): 1,922 to 4,741 s each on 4 vCPUs (AMD EPYC, Intel Xeon).", "r²SCAN relaxation, 128 runs (160 atoms): 96 to 1,049 s each on 16 vCPUs (AMD EPYC, Intel Xeon).", "HSE06 single point, 4 runs (160 atoms): 416 to 700 s each on 16 vCPUs (AMD EPYC, Intel Xeon)."]}